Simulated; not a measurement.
{"material": "amorphous Zn₄₆Sn₃₅Mg₁₉ oxide", "family": "amorphous oxide semiconductors", "design": {"base": "Zn", "second": "Sn", "second_percent": 35, "third": "Mg", "third_percent": 19, "fourth": null, "fourth_percent": 0}, "nominal_atomic_percent": {"Mg": 8.09, "O": 57.45, "Sn": 14.89, "Zn": 19.57}, "method": "One cell of this glass, which learned potentials quenched from the melt and DFT then relaxed. One cell's values scatter about the glass's. Springs kept the hot anions from pairing. So fast a quench leaves more disorder than a real glass has, and the composition may really crystallise or unmix. VASP then calculated the cells in r²SCAN+rVV10 at one k-point, without spin. A cell counts as relaxed if no force is over 0.15 eV/Å. A learned potential proposes how the ions follow a strain or a field, and directions in which it slides are pinned. That can leave one cell's modulus a fifth too high. The moduli are Voigt's averages, an upper bound. Neighbours are counted within 1.32 times the cation's usual distance to its three nearest anions, and their means are over the cations. The mean bond length averages each kind of bond's median. The formation energy is from the elements' crystals and molecules, whose runs had their own cutoff and k-meshes, with no correction. The electrons' responses are plain r²SCAN's. The spectrum is of independent electrons on a finer mesh, with the empty bands raised by HSE06's shift. Tauc's line is fitted where α is 30,000 to 200,000 per cm, and no gap is given where it ends well below the cells' lowest transitions. The index is at 633 nm, from ε∞ in a finite field, with that spectrum's dispersion.", "check_against_measurements": {"summary": "Against measurements on dense films and bulk glasses of oxides and oxynitrides, this method's mean error, and its root-mean-square error in a change, were: density 1% low and 5% (45 cases); Young's modulus 18% low and 21% (29 cases); index 1% high and 3% (34 cases); dielectric constant κ 3% low and 37% (76 cases); Tauc gap 13% low and 23% (31 cases, and 1 with no value). Over amorphous materials of all sorts, they were 1% high and 2% for 50 bond lengths, and 1% high and 13% for 53 coordination numbers. No formation energy or thermal conductivity was compared.", "properties": {"density": {"bar": "met", "least_change_taken_as_resolved": "12%"}, "Young's modulus": {"bar": "missed, with an error in a change of 21% (23% among films), against a bar of 11% and 64% for predicting no change", "least_change_taken_as_resolved": "26%"}, "refractive index": {"bar": "missed, with an error in a change of 4.1% among films, against a bar of 3.5% and 19% for predicting no change", "least_change_taken_as_resolved": "7%"}, "dielectric constant κ": {"bar": "missed, with an error in a change of 37% (45% among films), against a bar of 15% and 90% for predicting no change", "least_change_taken_as_resolved": "57%"}, "mean bond length": {"bar": "missed, with an error in a change of 2.7% among films, against a bar of 2% and 22% for predicting no change", "least_change_taken_as_resolved": "4%"}, "mean coordination number": {"bar": "missed, with an error in a change of 13% (15% among films), against a bar of 10% and 69% for predicting no change", "least_change_taken_as_resolved": "17%"}}}, "atoms_in_the_cell": {"Mg": 8, "O": 57, "Sn": 15, "Zn": 19}, "density_g_per_cm3": 5.522, "youngs_modulus_gpa": 108.875, "mean_coordination": 4.929, "mean_bond_length_angstrom": 2.023, "formation_energy_ev_per_atom": -1.875, "bulk_modulus_gpa": 109.101, "shear_modulus_gpa": 40.817, "failures": [], "structure_from_the_learned_potential": {"cubic_cell_side_angstrom": 10.775, "positions_angstrom": {"Mg": [[6.827, 10.449, 1.296], [4.243, 1.191, 5.235], [9.985, 8.709, 7.779], [0.073, 10.11, 1.016], [9.324, 2.794, 5.492], [4.577, 1.476, 8.366], [10.112, 7.22, 4.823], [3.438, 6.915, 8.674]], "O": [[8.803, 3.31, 2.822], [6.801, 9.357, 2.992], [6.313, 2.264, 8.951], [5.078, 2.151, 3.8], [3.167, 9.024, 9.165], [3.472, 5.032, 4.993], [4.961, 6.15, 9.809], [8.664, 9.91, 8.765], [1.094, 3.737, 3.411], [9.6, 4.965, 0.56], [5.999, 9.628, 10.387], [5.641, 5.347, 7.003], [9.618, 7.274, 6.656], [1.945, 9.201, 0.962], [2.217, 6.799, 10.297], [5.072, 2.501, 6.574], [3.453, 3.173, 8.624], [4.84, 10.093, 4.945], [5.488, 10.633, 7.694], [2.406, 2.113, 1.732], [1.618, 4.019, 10.559], [7.19, 1.541, 1.614], [4.679, 10.589, 1.879], [3.906, 7.697, 6.781], [4.481, 8.089, 1.242], [7.553, 7.037, 1.17], [0.766, 1.937, 8.222], [1.159, 6.591, 4.876], [10.445, 7.622, 9.685], [7.274, 7.563, 9.171], [8.775, 1.864, 7.248], [10.633, 4.882, 8.821], [10.648, 1.502, 4.876], [7.801, 0.865, 4.485], [2.925, 8.188, 3.44], [0.093, 10.44, 7.177], [8.895, 6.396, 3.369], [6.934, 8.672, 6.47], [4.752, 2.973, 0.696], [2.095, 3.12, 6.3], [5.397, 7.187, 4.163], [6.395, 4.494, 2.884], [7.495, 3.451, 5.376], [8.923, 9.411, 1.096], [2.488, 5.413, 7.603], [10.483, 0.779, 2.278], [2.38, 0.89, 4.552], [10.395, 4.309, 6.007], [2.978, 0.454, 7.157], [9.678, 8.977, 3.951], [9.212, 2.064, 10.222], [7.995, 4.56, 8.149], [7.086, 4.47, 0.209], [3.509, 0.801, 10.019], [0.94, 6.195, 1.752], [3.653, 5.48, 1.919], [0.37, 10.543, 9.889]], "Sn": [[2.605, 7.277, 1.627], [6.782, 9.368, 8.387], [4.004, 4.218, 6.816], [7.041, 2.962, 7.256], [0.434, 5.835, 10.569], [4.795, 8.936, 3.282], [3.941, 9.823, 0.131], [1.278, 1.09, 6.3], [6.98, 2.591, 3.562], [1.359, 4.678, 5.149], [9.787, 0.859, 8.695], [8.38, 8.185, 2.655], [1.516, 3.814, 8.444], [1.182, 1.751, 3.226], [8.109, 5.101, 1.939]], "Zn": [[1.353, 8.609, 9.878], [2.939, 7.219, 5.185], [6.554, 2.553, 0.032], [4.052, 9.578, 6.876], [4.839, 5.411, 3.553], [9.489, 0.073, 4.041], [2.04, 4.325, 1.808], [4.308, 1.743, 2.141], [9.151, 1.999, 1.38], [6.545, 5.716, 8.758], [5.979, 7.484, 0.068], [8.828, 3.962, 9.825], [5.016, 4.862, 0.519], [5.777, 7.127, 6.076], [9.525, 5.538, 7.262], [8.72, 8.102, 10.403], [6.819, 10.148, 5.209], [3.077, 2.633, 10.615], [2.016, 0.197, 8.914]]}}, "structure_relaxed_by_dft": {"cubic_cell_side_angstrom": 10.748, "positions_angstrom": {"Mg": [[6.81, 10.427, 1.297], [4.216, 1.182, 5.229], [9.956, 8.687, 7.748], [0.074, 10.084, 1.012], [9.297, 2.786, 5.478], [4.567, 1.47, 8.339], [10.101, 7.202, 4.788], [3.423, 6.894, 8.647]], "O": [[8.787, 3.303, 2.816], [6.784, 9.34, 2.992], [6.29, 2.26, 8.931], [5.055, 2.155, 3.806], [3.167, 8.998, 9.136], [3.474, 5.014, 4.976], [4.931, 6.134, 9.785], [8.642, 9.881, 8.745], [1.087, 3.727, 3.405], [9.584, 4.936, 0.568], [5.986, 9.61, 10.361], [5.639, 5.312, 6.996], [9.614, 7.255, 6.62], [1.944, 9.191, 0.959], [2.209, 6.783, 10.271], [5.062, 2.483, 6.556], [3.441, 3.165, 8.599], [4.824, 10.067, 4.947], [5.49, 10.612, 7.655], [2.388, 2.109, 1.718], [1.606, 4.012, 10.528], [7.163, 1.545, 1.615], [4.665, 10.568, 1.879], [3.91, 7.661, 6.776], [4.465, 8.065, 1.246], [7.536, 7.024, 1.168], [0.762, 1.931, 8.194], [1.169, 6.573, 4.844], [10.413, 7.606, 9.651], [7.246, 7.533, 9.144], [8.741, 1.849, 7.227], [10.596, 4.872, 8.798], [10.619, 1.502, 4.866], [7.778, 0.872, 4.479], [2.912, 8.189, 3.444], [0.095, 10.404, 7.142], [8.869, 6.377, 3.37], [6.944, 8.639, 6.456], [4.734, 2.978, 0.705], [2.108, 3.088, 6.259], [5.384, 7.173, 4.153], [6.375, 4.487, 2.866], [7.48, 3.457, 5.357], [8.902, 9.396, 1.092], [2.464, 5.399, 7.565], [10.447, 0.771, 2.274], [2.366, 0.847, 4.523], [10.389, 4.278, 6.021], [2.984, 0.459, 7.136], [9.673, 8.954, 3.928], [9.195, 2.056, 10.195], [7.981, 4.544, 8.125], [7.063, 4.476, 0.193], [3.516, 0.8, 9.989], [0.904, 6.211, 1.753], [3.623, 5.474, 1.925], [0.371, 10.51, 9.863]], "Sn": [[2.584, 7.268, 1.639], [6.762, 9.338, 8.366], [3.995, 4.198, 6.796], [7.014, 2.964, 7.233], [0.427, 5.825, 10.541], [4.782, 8.927, 3.279], [3.933, 9.798, 0.133], [1.279, 1.083, 6.278], [6.958, 2.588, 3.554], [1.366, 4.665, 5.139], [9.761, 0.854, 8.669], [8.356, 8.169, 2.651], [1.501, 3.805, 8.418], [1.173, 1.743, 3.216], [8.093, 5.091, 1.933]], "Zn": [[1.344, 8.588, 9.842], [2.953, 7.197, 5.169], [6.53, 2.56, 0.033], [4.032, 9.544, 6.866], [4.828, 5.392, 3.544], [9.464, 0.074, 4.033], [2.033, 4.299, 1.799], [4.293, 1.747, 2.143], [9.129, 1.992, 1.375], [6.535, 5.676, 8.773], [5.959, 7.459, 0.073], [8.824, 3.945, 9.791], [4.991, 4.864, 0.535], [5.785, 7.092, 6.064], [9.486, 5.525, 7.239], [8.689, 8.092, 10.369], [6.802, 10.131, 5.217], [3.068, 2.626, 10.584], [2.013, 0.205, 8.896]]}}, "run_times": ["melt and quench on the learned potential PET-MAD-S 1.6 (with VASP's single points, to correct its pressure), 6 runs (99 to 101 atoms): 2,469 to 6,830 s each on 16 vCPUs (AMD EPYC, Intel Xeon).", "r²SCAN+rVV10 relaxation in VASP, 6 runs (99 to 101 atoms): 627 to 1,370 s each on 16 vCPUs (AMD EPYC, Intel Xeon).", "r²SCAN response to a field in VASP, 4 runs (99 to 101 atoms): 1,120 to 2,633 s each on 16 vCPUs (AMD EPYC, Intel Xeon).", "r²SCAN+rVV10 force constants in VASP, 4 runs (99 to 101 atoms): 1,653 to 2,047 s each on 16 vCPUs (AMD EPYC, Intel Xeon).", "r²SCAN+rVV10 elastic constants in VASP, 6 runs (99 to 101 atoms): 2,330 to 4,689 s each on 16 vCPUs (AMD EPYC, Intel Xeon).", "HSE06 levels in VASP, 4 runs (99 to 101 atoms): 315 to 506 s each on 16 vCPUs (AMD EPYC).", "r²SCAN optical spectrum in VASP, 4 runs (99 to 101 atoms): 1,254 to 2,385 s each on 16 vCPUs (AMD EPYC, Intel Xeon)."]}